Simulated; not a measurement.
{"formula": "Ba2Ag2HfSe5", "space_group": "C2/m", "property": "electric field gradients and quadrupole couplings", "method": {"name": "r²SCAN+rVV10", "program": "dft", "known_error": "In our tests on 74 crystals, 83 quadrupole couplings of various elements lay typically 10% from the measured ones, and within 25% four times in five, though small ones can be far off."}, "notes": ["The gradients are for atoms at rest. Vzz is the tensor's principal value of largest size. A coupling is the size of eQVzz/h, for the isotope's tabulated quadrupole moment Q (Stone, IAEA, INDC(NDS)-0833, 2021). A site's number counts its element's sites in the structure's order.", "Spin–orbit coupling is left out, which can move the gradients at and beside Hf. In our tests it moved some heavy elements' by next to nothing, and Bi's in Bi₂Se₃ by over half.", "The remaining notes are on the crystal's structure and ground state.", "r²SCAN+rVV10 puts Cu's and Ag's filled d levels too high, so such a compound's gap is typically 0.6 to 1.1 eV too narrow, and can close."], "caution": "Some of these results are doubtful; see the notes after them.", "values": {"sites": {"Ag": {"Vzz_1e21_V_per_m2": 7.15, "asymmetry": 0.44}, "Ba": {"Vzz_1e21_V_per_m2": -5.77, "asymmetry": 0.89, "Vzz_axis": "towards a neighbouring Se", "isotope": "137Ba", "quadrupole_coupling_size_MHz": 32.9, "highest_NQR_line_MHz": 18.5}, "Hf": {"Vzz_1e21_V_per_m2": 8.07, "asymmetry": 0.98, "isotope": "177Hf", "quadrupole_coupling_size_MHz": 658, "highest_NQR_line_MHz": 126}, "Se1": {"Vzz_1e21_V_per_m2": 21.4, "asymmetry": 0.21}, "Se2": {"Vzz_1e21_V_per_m2": 10.9, "asymmetry": 0.62}, "Se3": {"Vzz_1e21_V_per_m2": 9.5, "asymmetry": 0.86}}}, "structure": {"cell": {"a": 13.475, "b": 4.13, "c": 10.857, "beta": 119.36}, "sites": [["Ag", "4i", 0.3406, 0, 0.5734], ["Ba", "4i", 0.1528, 0, 0.7421], ["Hf", "2a", 0, 0, 0], ["Se", "2d", 0, 0.5, 0.5], ["Se", "4i", 0.1587, 0, 0.272], ["Se", "4i", 0.3917, 0, 0.0482]], "relaxed_in": "r²SCAN+rVV10", "starting_structure": "a calculated one, made by putting other elements into a structure from the Materials Project or the Crystallography Open Database and relaxing it with the learned potential PET-OMat"}, "ground_state": {"method": "r²SCAN+rVV10", "program": "dft", "energy_above_hull_meV_per_atom": 30, "magnetic_order": "none"}, "notes_on_the_results": {"notes": ["Where the asymmetry is near 1, Vzz's sign and axis say little."]}, "run_times": {"this_property": ["r²SCAN+rVV10 single point with electric field gradients (10 atoms, 144 k-points): 38 s on 4 vCPUs (AMD EPYC)."]}}